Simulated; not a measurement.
{"formula": "Ba2Cd2O2TeSe", "space_group": "P3m1", "property": "phonon spectrum", "method": {"name": "harmonic phonons by finite displacements in r²SCAN+rVV10", "program": "The DFT code for the forces and phonopy 4.13 for the interpolation, with our own scripts for the force constants and sums", "known_error": "In our tests of r²SCAN on insulators without moments, the highest optical frequency at Γ, without any longitudinal shift, was typically 1.3% from the measured one (91 crystals) and the entropy at 298 K 1.2% (62), with nine in ten within about 6 and 4%, but one soft polar mode was 30% too low."}, "notes": ["The force constants are from frozen waves at 4 distinct wavevectors, on a superlattice that is at least 8 Å across.", "The LO–TO splitting is from Born charges and ε∞ found by perturbation theory with r²SCAN.", "On a superlattice under 10 Å across the displacements may be off by 5% or more, since it has few of the long waves on which they rest.", "The sums over the modes are given whether or not the crystal survives to each temperature, and leave out anharmonicity and thermal expansion.", "An instability between the calculated wavevectors could be missed, as could a weak one to a uniform strain.", "The Debye temperature is that of a Debye spectrum with the same mean frequency, and can lie far from the usual one, which rests on the sound waves.", "The dispersion's lines are in the reciprocal axes of the conventional cell, and run from Γ up to the wave that doubles the primitive cell. A point with * is interpolated, which is least sure for the lowest branches, and can make a real mode imaginary. At ζ = 0 the longitudinal modes have their shift for that direction. On a superlattice under 10 Å across, a low mode with * can be off by half or more, as one was in our test of HfVGe.", "The values leave out spin–orbit coupling.", "The remaining notes are on the crystal's structure and ground state.", "The gap of an oxide of Zn, Cd, In or tetravalent Sn in r²SCAN+rVV10 is often half the real one.", "With spin–orbit coupling a gap in r²SCAN+rVV10 is usually too narrow, so it needn't be nearer the real one than the gap without."], "structure": {"cell": {"a": 4.367, "c": 12.776}, "sites": [["Ba", "1a", 0, 0, 0], ["Ba", "1b", "1/3", "2/3", 0.4806], ["Cd", "1c", "2/3", "1/3", 0.2657], ["Cd", "1c", "2/3", "1/3", 0.7859], ["O", "1c", "2/3", "1/3", 0.4317], ["O", "1c", "2/3", "1/3", 0.9519], ["Te", "1a", 0, 0, 0.6909], ["Se", "1b", "1/3", "2/3", 0.1919]], "relaxed_in": "r²SCAN+rVV10", "starting_structure": "a calculated one from the Open Quantum Materials Database"}, "values": {"has_imaginary_modes": false, "highest_frequency_cm-1": 510, "optical_frequencies_at_gamma_cm-1": [42, 42, 53, 53, 66, 66, 68, 95, 106, 137, 137, 145, 149, 149, 155, 253, 253, 255, 255, 453, 510], "frequencies_at_zone_boundary_cm-1": {"A": [25, 25, 26, 26, 40, 42, 60, 60, 64, 64, 111, 120, 137, 137, 149, 149, 150, 155, 254, 254, 255, 255, 509, 509], "M": [36, 49, 53, 54, 68, 77, 78, 84, 89, 97, 128, 135, 143, 145, 148, 157, 166, 179, 236, 237, 323, 335, 440, 443], "L": [37, 47, 52, 55, 71, 78, 80, 82, 86, 96, 129, 133, 145, 145, 149, 157, 166, 179, 236, 237, 329, 330, 440, 443]}, "dispersion_cm-1": {"(ζ, 0, 0)": {"ζ = 0": [0, 0, 0, 42, 42, 53, 53, 66, 67, 68, 95, 106, 137, 140, 145, 149, 155, 165, 253, 255, 255, 323, 453, 510], "ζ = 1/8*": [20, 23, 40, 41, 48, 55, 58, 68, 76, 82, 92, 103, 136, 138, 143, 150, 155, 170, 251, 253, 279, 325, 451, 492], "ζ = 1/4*": [32, 41, 43, 50, 58, 68, 68, 73, 91, 99, 103, 109, 133, 140, 141, 153, 161, 176, 245, 246, 308, 329, 446, 464], "ζ = 3/8*": [35, 47, 49, 52, 68, 74, 75, 80, 87, 102, 121, 126, 141, 144, 145, 156, 164, 179, 239, 240, 320, 333, 442, 447], "ζ = 1/2": [36, 49, 53, 54, 68, 77, 78, 84, 89, 97, 128, 135, 143, 145, 148, 157, 166, 179, 236, 237, 323, 335, 440, 443]}, "(ζ, ζ, 0)": {"ζ = 0": [0, 0, 0, 42, 42, 53, 53, 66, 67, 68, 95, 106, 137, 140, 145, 149, 155, 165, 253, 255, 255, 323, 453, 510], "ζ = 1/6*": [42, 46, 49, 51, 57, 67, 79, 81, 89, 99, 106, 112, 134, 139, 144, 156, 161, 176, 248, 249, 310, 327, 444, 457], "ζ = 1/4*": [42, 55, 58, 62, 69, 70, 81, 92, 102, 103, 121, 126, 137, 140, 152, 161, 164, 175, 257, 261, 307, 317, 440, 442], "ζ = 1/3*": [47, 51, 59, 68, 71, 78, 81, 87, 118, 118, 119, 126, 135, 139, 155, 160, 169, 170, 283, 284, 289, 290, 437, 440], "ζ = 1/2": [36, 49, 53, 54, 68, 77, 78, 84, 89, 97, 128, 135, 143, 145, 148, 157, 166, 179, 236, 237, 323, 335, 440, 443]}, "(0, 0, ζ)": {"ζ = 0": [0, 0, 0, 42, 42, 53, 53, 66, 66, 69, 96, 131, 137, 137, 146, 149, 149, 156, 253, 253, 255, 255, 509, 510], "ζ = 1/8*": [7, 7, 11, 40, 40, 54, 54, 66, 66, 66, 98, 130, 137, 137, 147, 149, 149, 156, 253, 253, 255, 255, 509, 510], "ζ = 1/4*": [13, 13, 21, 36, 36, 57, 57, 59, 65, 65, 103, 127, 137, 137, 148, 149, 149, 155, 253, 253, 255, 255, 509, 509], "ζ = 3/8*": [19, 19, 31, 31, 31, 51, 59, 59, 64, 64, 108, 123, 137, 137, 149, 149, 149, 155, 253, 253, 255, 255, 509, 509], "ζ = 1/2": [25, 25, 26, 26, 40, 42, 60, 60, 64, 64, 111, 120, 137, 137, 149, 149, 150, 155, 254, 254, 255, 255, 509, 509]}}, "density_of_states": {"bin_width_cm-1": 40, "percent_of_modes": [4, 25, 16, 21, 9, 1, 8, 5, 4, 0, 1, 7, 1]}, "mean_frequency_cm-1": 160, "mean_frequency_by_element_cm-1": {"Ba": 94, "Cd": 108, "O": 322, "Te": 104, "Se": 130}, "debye_temperature_of_the_mean_frequency_K": 307, "widest_gap_cm-1": 102, "branch_groups": [{"branches": 18, "range_cm-1": [0, 179], "kinetic_energy_percent": {"Ba": 32, "Cd": 32, "Te": 17, "Se": 17}}, {"branches": 4, "range_cm-1": [236, 335], "kinetic_energy_percent": {"O": 95}}, {"branches": 2, "range_cm-1": [437, 510], "kinetic_energy_percent": {"O": 92}}], "zero_point_energy_meV_per_atom": 29.8, "vibrational_free_energy_meV_per_atom": {"50 K": 29, "100 K": 23, "200 K": -1, "298 K": -36, "600 K": -186, "1000 K": -443}, "vibrational_entropy_J_per_K_mol_atoms": {"50 K": 6.6, "100 K": 16.0, "200 K": 29.5, "298 K": 38.5, "600 K": 55.3, "1000 K": 67.9}, "isochoric_heat_capacity_J_per_K_mol_atoms": {"50 K": 10.2, "100 K": 16.8, "200 K": 21.7, "298 K": 23.3, "600 K": 24.5, "1000 K": 24.8}, "isochoric_specific_heat_at_298_K_J_per_g_K": 0.252, "mean_on_site_force_constant_N_per_m": {"Ba": 86, "Cd": 111, "O": 108, "Te": 98, "Se": 89}, "rms_displacement_along_one_axis_at_298_K_Å": {"Ba": 0.107, "Cd": 0.124, "O": 0.114, "Te": 0.117, "Se": 0.11}, "rms_displacement_along_one_axis_at_0_K_Å": {"Ba": 0.04, "Cd": 0.044, "O": 0.064, "Te": 0.041, "Se": 0.045}, "rms_displacement_by_axis_at_298_K_Å": {"Ba": {"c": 0.119, "perpendicular to c": 0.1}, "Cd": {"c": 0.115, "perpendicular to c": 0.127}, "O": {"c": 0.114, "perpendicular to c": 0.115}, "Te": {"c": 0.12, "perpendicular to c": 0.115}, "Se": {"c": 0.118, "perpendicular to c": 0.105}}}, "ground_state": {"method": "r²SCAN+rVV10", "program": "dft", "energy_above_hull_meV_per_atom": 4, "magnetic_order": "none"}, "notes_on_the_results": {"notes": ["The optical frequencies at Γ are without the shift of the longitudinal modes, which takes none above the highest.", "The zone's boundary is listed only where a wave doubles the cell. The softest mode there has 33% of its kinetic energy on Cd, 32% on Ba and 27% on Te, and moves the atoms mostly perpendicular to c."]}, "run_times": {"this_property": ["r²SCAN+rVV10 single point (8 atoms, 192 k-points): 26 s on 4 vCPUs (Intel Xeon).", "r²SCAN+rVV10 single point, 56 runs: from 14 s (8 atoms, 192 k-points) to 89 s (16 atoms, 96 k-points) on 16 vCPUs (Intel Xeon), summing to 29 min.", "r²SCAN DFPT permittivity and Born charges with their ground state (8 atoms, 144 k-points, further k-points of its own for the field's response): 26 s on 16 vCPUs (Intel Xeon).", "phonopy, phonon spectrum and thermal properties from given force constants (8 atoms): 2 s on 4 vCPUs (AMD EPYC).", "phonopy, phonon density of states from given force constants (8 atoms): 2 s on 4 vCPUs (AMD EPYC).", "phonopy, phonon dispersion from given force constants (8 atoms): 1 s on 4 vCPUs (AMD EPYC).", "Together these used 8.0 vCPU-hours."]}}